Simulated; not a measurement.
{"formula": "Co2MnS4", "space_group": "Fd-3m", "property": "band gap", "method": {"name": "HSE06, without phonons or spin–orbit coupling", "program": "dft", "known_error": "In our tests on 44 magnetic insulators of 3d metals, HSE06 missed the measured gap, mostly an edge of absorption, by 0.7 eV on average, and was usually too wide."}, "notes": ["If this gap lies between the filled and the empty d levels of Co, HSE06 may overstate it, since in pyrite it sets such levels over 1 eV farther apart than GW does (Zhang and Jiang, 2021, Front. Chem. 9, 747972).", "The remaining notes are on the crystal's structure and ground state.", "r²SCAN can choose the wrong magnetic order, or give one to a crystal that really has none."], "values": {"band_gap_eV": 1.8, "gap_type": "indirect", "valence_top_at": "Γ", "conduction_bottom_at": "X", "least_direct_gap_eV": 2.3, "least_direct_gap_at": "X"}, "structure": {"origin_choice": 2, "cell": {"a": 9.64}, "sites": [["Co", "16c", 0, 0, 0], ["Mn", "8b", 0.375, 0.375, 0.375], ["S", "32e", 0.2347, 0.2347, 0.2347]], "relaxed_in": "r²SCAN", "starting_structure": "a guess, made by putting other elements into another crystal's structure, and relaxing or resizing it with learned potentials"}, "ground_state": {"method": "r²SCAN", "program": "dft", "energy_above_hull_meV_per_atom": 11, "band_gap_eV": 1.0, "magnetic_order": "antiferromagnetic"}, "run_times": {"this_property": ["HSE06 single point with band energies (14 atoms, 3×3×3 k-mesh, bands at 5 k-points, spin-polarised): 47 s on 16 vCPUs (AMD EPYC)."]}}